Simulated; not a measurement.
{"material": "amorphous Al₅₀Nb₅₀ oxide", "nominal_atomic_percent": {"Al": 16.67, "Nb": 16.67, "O": 66.67}, "how_its_cells_were_made": "The learned potential PET-MAD-S 1.6 cooled 6 melts of about 102 atoms (starting temperature 3200 to 3800 K) at 71 to 83 K/ps, with its pressure corrected to DFT's, to 45% of their starting temperature, and then to 300 K in a few ps. VASP, in r²SCAN+rVV10 without spin, then relaxed each glass's atoms and volume at 0 K. Springs kept the hot anions from pairing. So fast a quench leaves more disorder than a real glass has, and the composition may really crystallise or unmix.", "cell": "Number 2 of 6. One cell's values scatter about the glass's.", "atoms_in_the_cell": {"Al": 17, "Nb": 17, "O": 68}, "structure": {"method": "A learned potential's quench, last relaxed in r²SCAN+rVV10 by our DFT code.", "cubic_cell_side_angstrom": 10.972, "positions_angstrom": {"Al": [[6.43, 7.98, 0.85], [4.28, 7.57, 4.45], [2.35, 0.45, 5.87], [3.9, 10.06, 0.2], [4.14, 1.92, 7.37], [9.05, 7.22, 2.54], [1.26, 6.87, 2.95], [5.04, 10.48, 2.77], [8.23, 9.72, 7.83], [1.34, 8.5, 9.82], [3.24, 9.72, 8.39], [9.92, 6.07, 5.04], [10.73, 9.73, 1.44], [6.5, 2.49, 3.66], [3.85, 2.03, 4.09], [9.07, 4.81, 0.28], [4.32, 7.23, 10.11]], "Nb": [[8.11, 10.65, 2.56], [6.2, 4.9, 9.77], [6.58, 3.49, 6.72], [9.39, 7.67, 10.15], [6.41, 1.08, 9.59], [9.72, 1.7, 10.65], [3.76, 4.61, 2.6], [6.77, 5.83, 3.93], [1.83, 7.77, 6.35], [10.0, 1.27, 6.46], [2.3, 9.65, 3.4], [3.46, 3.26, 10.32], [9.45, 3.03, 3.33], [1.58, 1.63, 1.96], [9.56, 4.56, 8.13], [5.62, 7.67, 7.11], [1.81, 5.69, 9.14]], "O": [[0.58, 1.81, 0.44], [9.16, 10.66, 6.74], [0.85, 1.06, 6.53], [7.42, 10.64, 9.06], [4.96, 3.51, 3.85], [8.91, 5.87, 9.55], [1.27, 8.48, 2.19], [3.46, 0.06, 7.3], [4.47, 8.4, 8.64], [9.23, 8.47, 8.51], [10.04, 0.94, 9.11], [7.39, 4.14, 3.27], [2.55, 7.25, 10.26], [6.85, 8.97, 7.07], [1.86, 4.33, 10.45], [1.81, 9.7, 5.29], [4.72, 8.51, 0.45], [6.86, 5.0, 5.65], [5.88, 1.58, 7.82], [5.92, 6.65, 10.64], [7.9, 8.43, 10.91], [9.51, 3.67, 1.6], [5.89, 7.26, 5.18], [4.75, 6.16, 3.36], [0.38, 6.95, 9.42], [4.82, 3.67, 7.0], [2.41, 7.49, 4.22], [2.38, 6.27, 7.37], [0.45, 4.62, 8.22], [1.69, 8.86, 7.97], [4.98, 0.23, 10.39], [9.49, 6.44, 0.95], [7.41, 4.04, 8.43], [4.26, 9.19, 3.7], [9.71, 1.53, 4.68], [3.84, 8.03, 6.16], [2.18, 5.56, 2.34], [2.6, 0.58, 3.97], [7.91, 10.25, 4.21], [0.31, 2.45, 2.97], [9.71, 3.56, 10.06], [10.89, 8.97, 10.81], [3.09, 2.0, 0.64], [8.42, 6.71, 4.26], [2.57, 9.88, 10.05], [7.14, 7.1, 2.26], [6.98, 2.29, 5.36], [3.51, 10.55, 1.83], [4.43, 4.39, 0.99], [6.16, 6.26, 8.09], [4.02, 5.36, 9.52], [0.23, 7.09, 5.85], [9.6, 0.19, 1.15], [9.88, 4.35, 4.5], [5.27, 1.09, 3.45], [7.88, 1.66, 2.79], [2.77, 2.94, 2.98], [7.74, 1.72, 10.75], [0.95, 10.77, 2.32], [5.41, 3.11, 9.95], [7.3, 4.57, 0.18], [10.6, 6.63, 3.39], [6.45, 9.91, 1.86], [9.25, 2.88, 7.2], [3.12, 2.4, 8.74], [9.4, 8.98, 2.36], [9.3, 5.66, 6.72], [3.41, 1.93, 5.77]]}}, "density": {"method": "The volume that VASP's r²SCAN+rVV10 gave after the learned potential's quench.", "known_error": "It was 4% from the measured density (root mean square) in 45 oxide glasses and dense films.", "g_per_cm3": 3.93}, "thermal_conductivity": {"method": "Calculated by the harmonic theory of Allen and Feldman, in r²SCAN+rVV10 without spin, by our plane-wave PAW DFT code. That relaxed the cell's atoms again at its volume, to 0.003 eV/Å, and found its force constants by perturbation theory, at 500 eV and Γ. They were interpolated to 4×4×4 wavevectors, with the long-ranged forces of the Born charges. A mode's diffusivity sums its couplings to the others by the heat flux, and we gave that sum's delta function a Gaussian's standard deviation of 1.3 meV, which is four spacings of the lower half of the modes. The modes have Bose–Einstein statistics, and the structure is frozen at every temperature. Anharmonicity, the long free paths of sound waves, any electrons' heat and a film's interfaces are left out.", "known_error": "It usually reads low, and it failed its check on films. For about 55 bulk oxide glasses at room temperature, it gave a median 0.8 of the measured value, and 0.65 to 1.1 for eight in ten. About a quarter of those were measured as diffusivities, which we multiplied by our own heat capacities. For 19 oxide and nitride films the median was 0.8 too, but that range was 0.5 to 1.6, and it predicted the changes between one laboratory's films no better than assuming none. In–Zn and In–Ga–Zn oxides read 0.45 to 0.75, and no oxide of Hf or Zr could be checked. Other temperatures are nearly unchecked, and the cold values can be much lower still, as Si₃N₄'s was at 100 K.", "at_300_k_w_per_m_k": 0.906, "along_x_y_and_z_at_300_k_w_per_m_k": [0.97, 0.868, 0.881], "by_temperature_w_per_m_k": {"100 K": 0.421, "150 K": 0.603, "200 K": 0.736, "250 K": 0.834, "300 K": 0.906, "400 K": 1.0, "500 K": 1.06, "600 K": 1.09}}, "dielectric_response": {"method": "Perturbation theory in r²SCAN+rVV10 by our DFT code, on a shifted 2×2×2 mesh, with the ions' part from the harmonic modes at Γ. One soft mode can dominate that part in a cell.", "known_error": "These weren't themselves checked against measurements. In 356 oxide cells both constants were a median 2% above those of a method in VASP, whose static constant erred by about 25% against measured oxides. That one was 1.6 to 1.8 times too high for five of nine films with much La or Zr, and only 0.4 to 0.6 of the four highest measured constants, those of Nb₂O₅, SrTa₂O₆, LaLuO₃ and a bismuth borate.", "electronic_dielectric_constant": 3.71, "static_dielectric_constant": 13.6, "mean_born_charges_e": {"Al": 3.11, "Nb": 5.45, "O": -2.14}}, "run_times": ["r²SCAN+rVV10 relaxation, perturbation theory with a field and Allen–Feldman sums in our DFT code (102 atoms): 518 s on 16 vCPUs (AMD EPYC)."]}